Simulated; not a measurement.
{"material": "Lu₃Si₅ on diamond(111)", "family": "contacts to diamond", "design": {"semiconductor": "diamond", "face": "(111)", "contact": "Lu3Si5", "termination": null}, "name": "Lu₃Si₅ on diamond(111)", "semiconductor": "diamond", "semiconductor_face": "(111)", "contact": "Lu3Si5", "contact_structure": "AlB₂ type with ordered vacancies", "contact_space_group": "P-62m", "spin": "none, so any magnetic order is left out", "terminating_element": null, "segregated_element": null, "method": "Periodic cells of alternating semiconductor and contact, each with two interfaces and its own orientation of the contact, which takes the strain. The learned potential PET-MAD chose each cell's endings and arrangement. Our DFT code then relaxed all but the semiconductor's middle in r²SCAN (PAW, 480 eV). A barrier joins r²SCAN's Fermi level to the bulk's HSE06 band edges through the electrostatic potential in that middle, with spin–orbit coupling in the valence edge. It and the interface energy are means of the cell's two interfaces. The interface energy is against the bulk semiconductor and the strained contact, whose strain energy is the learned potential's, at the chemical potentials given, which are in the middle of any range that is left free, and against the pure element for any added atoms. That with no reservoir has each cell at the potentials that favour it least, of those that the two crystals allow. A relaxation has settled once its forces are under 0.12 eV/Å and the next step promises under 0.03 eV, or once they are under 0.35 eV/Å and two steps have gained under 0.03 eV.", "check_against_measurements": {"summary": "This method failed its comparison with measurements on such contacts. Against published hole barriers of 38 contacts on bare or terminated diamond, it was 0.62 eV off (root mean square), and 0.31 eV too high on average. The difference between two contacts or terminations was 0.66 eV off, which ties with the 0.67 eV of predicting none. Compounds and interface energies are unchecked. That comparison came before terminated faces were made to keep their order, and a rerun of most of those cases was no better. The calculated gap is 5.30 eV, against a measured 5.47 (as quoted by Baumann and Nemanich, Journal of Applied Physics 83, 2072, 1998). So these values are this method's, and aren't known to be a real contact's.", "properties": {}}, "known_limit": "Where our DFT code holds a lanthanide's 4f shell in the core, it uses pslibrary's PAW files with an added f projector. That projector was set by agreement with VASP, so a repeat in VASP isn't wholly independent.", "notes": ["with one cell, the barrier is that of the arrangement found, and another search could give a different one", "the 4f electrons of Lu are held in the core, as for a trivalent atom", "every interface is clean and at 0 K; the search lets the outer 3 to 4 Å of each crystal mix, which for a reactive metal can take up most or all of the contact, as that may be only 11 Å thick", "the search is short and can miss the lowest arrangement, and the barriers have no image lowering or band bending", "the k-mesh is shifted to leave out the zone's centre, so states at a band's very edge aren't sampled; a negative barrier means that the Fermi level lies in the band, and its size is rough", "VASP supplied the band edges' small steps from the k-mesh to the true extrema, and the spin–orbit shift"], "electron_barrier_eV": 4.19, "hole_barrier_eV": 1.11, "hse06_band_gap_eV": 5.3, "interface_energy_J_per_m2": 2.62, "interface_energy_with_no_reservoir_J_per_m2": 3.17, "values_are": "means over the cells", "cells_without_a_result": 0, "barrier_standard_error_eV": 0.14, "barrier_standard_error_is": "from the 0.14 eV by which such a contact's cells usually scatter", "chemical_potentials_against_the_elements_eV": {"C": 0.0, "Lu": -0.87, "Si": -0.52}, "cells": [{"contact_face": "(0001)", "contact_strains_percent": [3.3, 3.3], "area_angstrom2": 38.4, "formula": "C140Lu12Si15", "electron_barrier_eV": 4.19, "hole_barrier_eV": 1.11, "interface_energy_J_per_m2": 2.62, "k_mesh": [6, 6, 1], "largest_force_eV_per_angstrom": 0.28, "relaxation_settled": true, "thickest_mixed_layer_angstrom": 0.0, "contact_atoms": 27, "contact_atoms_over_3.6_angstrom_from_the_semiconductors": 21, "structure_from_the_learned_potential": {"lattice_angstrom": [[-1.259, 6.541, 0.0], [-5.035, -4.361, 0.0], [0.224, -2.064, 34.761]], "species": ["Si", "Si", "Si", "Si", "Si", "Lu", "Lu", "Lu", "C", "C", "C", "C", "C", "C", "C", "C", "C", "C", "C", "C", "C", "C", "C", "C", "C", "C", "C", "C", "C", "C", "C", "C", "C", "C", "C", "C", "C", "C", "C", "C", "C", "C", "C", "C", "C", "C", "C", "C", "C", "C", "C", "C", "C", "C", "C", "C", "C", "C", "C", "C", "C", "C", "C", "C", "C", "C", "C", "C", "C", "C", "C", "C", "C", "C", "C", "C", "C", "C", "C", "C", "C", "C", "C", "C", "C", "C", "C", "C", "C", "C", "C", "C", "C", "C", "C", "C", "C", "C", "C", "C", "C", "C", "C", "C", "C", "C", "C", "C", "C", "C", "C", "C", "C", "C", "C", "C", "C", "C", "C", "C", "C", "C", "C", "C", "C", "C", "C", "C", "C", "C", "C", "C", "C", "C", "C", "C", "C", "C", "C", "C", "C", "C", "C", "C", "C", "C", "C", "C", "Lu", "Lu", "Lu", "Si", "Si", "Si", "Si", "Si", "Lu", "Lu", "Lu", "Si", "Si", "Si", "Si", "Si", "Lu", "Lu", "Lu"], "cartesian_positions_angstrom": [[-2.388, 4.287, -14.53], [-3.711, 0.641, -14.523], [-1.308, 0.166, -14.452], [-5.289, -1.225, -14.449], [-4.437, 2.99, -14.453], [-3.078, -1.342, -12.467], [-2.276, 2.127, -12.466], [-5.695, 1.239, -12.446], [-2.521, 4.365, -10.578], [-3.791, 2.164, -10.551], [-2.52, 0.022, -10.536], [-5.018, -0.008, -10.538], [-0.011, 0.015, -10.501], [-3.781, -2.192, -10.504], [-1.242, 2.187, -10.488], [-2.521, 2.91, -10.066], [-1.257, 5.086, -10.061], [-5.036, 2.906, -10.057], [-2.516, -1.45, -10.052], [-5.03, -1.452, -10.052], [-1.256, 0.733, -10.049], [-3.776, 0.725, -10.049], [-2.525, 2.911, -8.472], [-2.508, -1.444, -8.468], [-5.025, 2.908, -8.464], [-1.261, 5.08, -8.47], [-3.778, 0.736, -8.467], [-5.036, -1.456, -8.464], [-1.269, 0.723, -8.462], [-1.259, 3.632, -7.962], [-1.253, -0.726, -7.956], [-3.773, 3.64, -7.966], [-5.039, 1.455, -7.964], [-2.521, 1.457, -7.962], [-3.779, -0.722, -7.968], [-5.038, -2.917, -7.965], [-2.519, 1.453, -6.417], [-5.037, 1.457, -6.416], [-5.034, -2.905, -6.419], [-1.263, -0.733, -6.412], [-3.771, -0.727, -6.421], [-3.78, 3.639, -6.419], [-1.253, 3.631, -6.413], [-1.26, 2.175, -5.903], [-3.777, -2.177, -5.901], [-5.029, 0.003, -5.907], [-3.774, 2.185, -5.902], [-1.263, 6.543, -5.91], [-2.518, -0.0, -5.898], [-2.515, 4.354, -5.904], [-6.294, 2.181, -4.37], [-1.258, 2.181, -4.363], [-3.775, -2.182, -4.362], [-5.04, 0.001, -4.367], [-3.777, 2.178, -4.36], [-2.518, 4.361, -4.363], [-2.516, 0.001, -4.359], [-5.033, -1.453, -3.853], [-1.26, 5.091, -3.849], [-3.779, 0.723, -3.85], [-5.036, 2.906, -3.851], [-1.255, 0.728, -3.85], [-2.519, 2.907, -3.851], [-2.518, -1.454, -3.851], [-5.036, -1.454, -2.313], [-1.259, 5.088, -2.313], [-3.777, 0.727, -2.313], [-5.036, 2.907, -2.313], [-1.259, 0.727, -2.313], [-2.518, 2.907, -2.313], [-2.518, -1.454, -2.313], [-3.777, -0.727, -1.799], [-5.036, 1.454, -1.799], [-2.518, 1.454, -1.799], [-3.777, 3.634, -1.799], [-5.036, -2.907, -1.799], [-1.259, 3.634, -1.799], [-1.259, -0.727, -1.799], [-3.777, -0.727, -0.257], [-5.036, 1.454, -0.257], [-2.518, 1.454, -0.257], [-3.777, 3.634, -0.257], [-5.036, -2.907, -0.257], [-1.259, 3.634, -0.257], [-1.259, -0.727, -0.257], [-2.518, 0.0, 0.257], [-3.777, 2.18, 0.257], [-1.259, 2.18, 0.257], [-2.518, 4.361, 0.257], [-3.777, -2.18, 0.257], [-5.036, 0.0, 0.257], [-1.259, 6.541, 0.257], [-2.518, 0.0, 1.799], [-3.777, 2.18, 1.799], [-1.259, 2.18, 1.799], [-2.518, 4.361, 1.799], [-3.777, -2.18, 1.799], [-5.036, 0.0, 1.799], [-1.259, 6.541, 1.799], [-1.259, 0.727, 2.313], [-2.518, 2.907, 2.313], [-5.036, -1.454, 2.313], [-1.259, 5.088, 2.313], [-2.518, -1.454, 2.313], [-3.777, 0.727, 2.313], [-5.036, 2.907, 2.313], [-1.258, 0.729, 3.85], [-2.517, 2.912, 3.851], [-5.036, -1.452, 3.85], [-1.259, 5.095, 3.852], [-2.518, -1.454, 3.849], [-3.775, 0.727, 3.85], [-5.035, 2.912, 3.853], [-3.776, -0.726, 4.36], [-2.517, 1.455, 4.362], [-5.03, 1.457, 4.364], [-1.257, 3.64, 4.364], [-3.776, 3.635, 4.365], [-5.037, -2.904, 4.366], [-1.264, -0.725, 4.361], [-3.778, -0.725, 5.91], [-2.515, 1.458, 5.912], [-1.264, 3.64, 5.911], [-3.777, 3.636, 5.91], [-1.262, -0.728, 5.908], [-5.035, 1.455, 5.917], [-5.036, -2.906, 5.914], [-2.522, -0.0, 6.417], [-0.005, -0.004, 6.411], [-3.773, -2.177, 6.41], [-5.038, 0.003, 6.418], [-1.26, 2.188, 6.414], [-2.522, 4.363, 6.411], [-3.77, 2.183, 6.418], [-2.516, 4.368, 7.985], [-3.778, -2.183, 7.988], [-0.008, 0.003, 7.991], [-2.523, 0.005, 8.001], [-1.259, 2.188, 7.998], [-5.032, 0.004, 8.006], [-3.773, 2.183, 8.008], [-5.053, 2.904, 8.434], [-5.025, -1.466, 8.444], [-1.254, 0.742, 8.446], [-1.272, 5.098, 8.482], [-2.518, -1.47, 8.479], [-2.505, 2.928, 8.494], [-3.777, 0.731, 8.526], [-5.629, -0.519, 10.405], [-1.95, -0.119, 10.419], [-4.02, 2.937, 10.424], [-6.038, 1.938, 12.398], [-3.757, -1.662, 12.422], [-1.819, 2.071, 12.424], [-2.595, 4.419, 12.466], [-3.887, 0.778, 12.481], [-5.568, -0.588, 14.401], [-4.201, 2.924, 14.403], [-1.837, -0.017, 14.404], [-3.869, 0.773, 16.366], [-6.031, 1.83, 16.379], [-2.61, 4.404, 16.368], [-3.718, -1.638, 16.344], [-1.857, 2.108, 16.345], [-5.551, -0.658, 18.315], [-4.222, 2.966, 18.316], [-1.842, 0.026, 18.316]]}, "structure_relaxed_in_r2scan": {"lattice_angstrom": [[-1.259, 6.541, 0.0], [-5.035, -4.361, 0.0], [0.313, -2.124, 34.895]], "species": ["Si", "Si", "Si", "Si", "Si", "Lu", "Lu", "Lu", "C", "C", "C", "C", "C", "C", "C", "C", "C", "C", "C", "C", "C", "C", "C", "C", "C", "C", "C", "C", "C", "C", "C", "C", "C", "C", "C", "C", "C", "C", "C", "C", "C", "C", "C", "C", "C", "C", "C", "C", "C", "C", "C", "C", "C", "C", "C", "C", "C", "C", "C", "C", "C", "C", "C", "C", "C", "C", "C", "C", "C", "C", "C", "C", "C", "C", "C", "C", "C", "C", "C", "C", "C", "C", "C", "C", "C", "C", "C", "C", "C", "C", "C", "C", "C", "C", "C", "C", "C", "C", "C", "C", "C", "C", "C", "C", "C", "C", "C", "C", "C", "C", "C", "C", "C", "C", "C", "C", "C", "C", "C", "C", "C", "C", "C", "C", "C", "C", "C", "C", "C", "C", "C", "C", "C", "C", "C", "C", "C", "C", "C", "C", "C", "C", "C", "C", "C", "C", "C", "C", "Lu", "Lu", "Lu", "Si", "Si", "Si", "Si", "Si", "Lu", "Lu", "Lu", "Si", "Si", "Si", "Si", "Si", "Lu", "Lu", "Lu"], "cartesian_positions_angstrom": [[-2.496, 4.349, -14.586], [-3.767, 0.743, -14.545], [-1.414, 0.205, -14.452], [-5.405, -1.072, -14.494], [-4.464, 3.051, -14.462], [-3.203, -1.232, -12.429], [-2.355, 2.211, -12.431], [-5.758, 1.202, -12.419], [-2.518, 4.358, -10.582], [-3.799, 2.163, -10.532], [-2.52, 0.025, -10.533], [-5.012, -0.015, -10.532], [-0.016, 0.018, -10.478], [-3.782, -2.204, -10.472], [-1.238, 2.178, -10.478], [-2.52, 2.907, -10.068], [-1.261, 5.082, -10.067], [-5.04, 2.904, -10.066], [-2.515, -1.457, -10.071], [-5.032, -1.462, -10.066], [-1.261, 0.729, -10.052], [-3.778, 0.723, -10.038], [-2.521, 2.906, -8.477], [-2.518, -1.446, -8.482], [-5.034, 2.901, -8.461], [-1.254, 5.083, -8.48], [-3.776, 0.727, -8.466], [-5.033, -1.459, -8.462], [-1.262, 0.726, -8.465], [-1.255, 3.631, -7.98], [-1.258, -0.728, -7.98], [-3.778, 3.636, -7.984], [-5.034, 1.449, -7.968], [-2.518, 1.452, -7.97], [-3.778, -0.727, -7.974], [-5.034, -2.913, -7.966], [-2.519, 1.453, -6.422], [-5.034, 1.458, -6.418], [-5.034, -2.907, -6.418], [-1.262, -0.728, -6.426], [-3.777, -0.73, -6.424], [-3.775, 3.634, -6.427], [-1.254, 3.629, -6.421], [-1.26, 2.175, -5.909], [-3.774, -2.182, -5.911], [-5.032, 0.003, -5.914], [-3.772, 2.182, -5.909], [-1.262, 6.54, -5.913], [-2.522, -0.002, -5.914], [-2.515, 4.359, -5.919], [-6.297, 2.178, -4.369], [-1.259, 2.184, -4.365], [-3.774, -2.183, -4.366], [-5.035, 0.002, -4.369], [-3.776, 2.181, -4.364], [-2.515, 4.362, -4.374], [-2.516, -0.004, -4.371], [-5.032, -1.453, -3.856], [-1.258, 5.087, -3.854], [-3.773, 0.725, -3.856], [-5.038, 2.904, -3.854], [-1.261, 0.727, -3.855], [-2.518, 2.911, -3.854], [-2.515, -1.457, -3.855], [-5.036, -1.454, -2.313], [-1.259, 5.088, -2.313], [-3.777, 0.727, -2.313], [-5.036, 2.907, -2.313], [-1.259, 0.727, -2.313], [-2.518, 2.907, -2.313], [-2.518, -1.454, -2.313], [-3.777, -0.727, -1.799], [-5.036, 1.454, -1.799], [-2.518, 1.454, -1.799], [-3.777, 3.634, -1.799], [-5.036, -2.907, -1.799], [-1.259, 3.634, -1.799], [-1.259, -0.727, -1.799], [-3.777, -0.727, -0.257], [-5.036, 1.454, -0.257], [-2.518, 1.454, -0.257], [-3.777, 3.634, -0.257], [-5.036, -2.907, -0.257], [-1.259, 3.634, -0.257], [-1.259, -0.727, -0.257], [-2.518, 0.0, 0.257], [-3.777, 2.18, 0.257], [-1.259, 2.18, 0.257], [-2.518, 4.361, 0.257], [-3.777, -2.18, 0.257], [-5.036, 0.0, 0.257], [-1.259, 6.541, 0.257], [-2.518, 0.0, 1.799], [-3.777, 2.18, 1.799], [-1.259, 2.18, 1.799], [-2.518, 4.361, 1.799], [-3.777, -2.18, 1.799], [-5.036, 0.0, 1.799], [-1.259, 6.541, 1.799], [-1.259, 0.727, 2.313], [-2.518, 2.907, 2.313], [-5.036, -1.454, 2.313], [-1.259, 5.088, 2.313], [-2.518, -1.454, 2.313], [-3.777, 0.727, 2.313], [-5.036, 2.907, 2.313], [-1.261, 0.726, 3.856], [-2.522, 2.91, 3.855], [-5.038, -1.455, 3.855], [-1.259, 5.085, 3.857], [-2.519, -1.456, 3.856], [-3.775, 0.725, 3.855], [-5.04, 2.905, 3.856], [-3.778, -0.727, 4.365], [-2.52, 1.455, 4.365], [-5.032, 1.45, 4.365], [-1.26, 3.631, 4.366], [-3.781, 3.63, 4.366], [-5.038, -2.908, 4.367], [-1.261, -0.728, 4.364], [-3.779, -0.73, 5.921], [-2.518, 1.457, 5.923], [-1.265, 3.635, 5.915], [-3.78, 3.631, 5.915], [-1.258, -0.73, 5.914], [-5.036, 1.45, 5.923], [-5.037, -2.911, 5.917], [-2.518, -0.004, 6.42], [-0.0, -0.006, 6.408], [-3.777, -2.181, 6.408], [-5.042, -0.003, 6.422], [-1.26, 2.184, 6.411], [-2.523, 4.358, 6.41], [-3.774, 2.18, 6.424], [-2.522, 4.357, 7.981], [-3.779, -2.185, 8.002], [-0.003, 0.002, 8.01], [-2.526, -0.002, 8.008], [-1.259, 2.178, 8.009], [-5.037, -0.001, 8.011], [-3.781, 2.172, 8.018], [-5.059, 2.905, 8.407], [-5.024, -1.475, 8.429], [-1.253, 0.741, 8.429], [-1.286, 5.098, 8.462], [-2.518, -1.483, 8.481], [-2.504, 2.918, 8.483], [-3.781, 0.722, 8.529], [-5.647, -0.475, 10.356], [-1.968, -0.147, 10.379], [-3.991, 2.954, 10.374], [-6.007, 1.913, 12.385], [-3.72, -1.629, 12.428], [-1.924, 2.096, 12.438], [-2.61, 4.417, 12.471], [-3.887, 0.799, 12.501], [-5.587, -0.522, 14.455], [-4.142, 2.916, 14.444], [-1.871, -0.035, 14.446], [-3.879, 0.791, 16.447], [-6.026, 1.849, 16.438], [-2.624, 4.425, 16.457], [-3.713, -1.631, 16.386], [-1.932, 2.155, 16.406], [-5.542, -0.658, 18.389], [-4.213, 2.988, 18.383], [-1.857, 0.039, 18.405]]}}], "notes_on_the_results": {"notes": ["the search could add or remove atoms at the chemical potentials given, as if from a reservoir, and the interface energy includes what that gained; had the two crystals been their only source, with pure elements left over, the same cells would give 3.17 J/m², or less if those elements reacted in turn"]}, "run_times": ["structure search with the learned potential PET-MAD, 2 runs (167 to 207 atoms): 818 to 1,137 s each on 16 vCPUs (AMD EPYC).", "r²SCAN relaxation in our DFT code (167 atoms): 337 s on 16 vCPUs (Intel Xeon).", "r²SCAN single point in our DFT code (167 atoms): 286 s on 16 vCPUs (AMD EPYC)."]}